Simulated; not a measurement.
{"formula": "NiIr8", "space_group": "I4/mmm", "property": "electron–phonon coupling and superconductivity", "method": {"name": "Harmonic phonons and their coupling to the electrons by linear response in PBEsol, with spin–orbit coupling, and then the isotropic Eliashberg equations, with an assumed μ* of 0.13, the conventional value (arXiv:cond-mat/9604124), which we take at the phonons' root mean square energy", "program": "dft", "known_error": "In our tests on 11 heavy superconductors it gave 0.4 to 3.4 times the measured transition temperatures, and typically 0.8 times."}, "notes": ["The mesh of phonons stands for a supercell 11 Å wide. The electrons' smearing of 0.4 eV, with which the phonons were calculated, can hide a weak charge-density wave. For the sums over the Fermi surface, the phonons and their coupling were interpolated onto a much denser mesh.", "Spin fluctuations are left out, and if they are strong here they would lower the transition, or remove it.", "Our own script gets the gap at 0 K, which is Δ and not 2Δ, from the isotropic transition by Mitrović's fit, the coherence length from that gap, and the penetration depth from λ and the plasma energy, as means over directions for a crystal without defects.", "It's in PBEsol since we don't run r²SCAN's linear response with spin–orbit coupling."], "caution": "Some of these results are doubtful; see the notes after them.", "structure": {"cell": {"a": 8.09, "c": 3.816}, "sites": [["Ni", "2a", 0, 0, 0], ["Ir", "8h", 0.3329, 0.3329, 0], ["Ir", "8i", 0.3329, 0, 0]], "relaxed_in": "r²SCAN", "starting_structure": "a calculated one from the Alexandria database"}, "values": {"electron_phonon_coupling_lambda": 0.44, "lambda_by_the_element_that_moves": {"Ni": 0.04, "Ir": 0.4}, "three_lowest_branches_share_of_lambda_percent": 10, "most_strongly_coupled_share_of_the_zone_that_gives_half_of_lambda_percent": 47, "superconducting_temperature_K": 0.69, "superconducting_temperature_at_other_mu_star_K": {"0.10": 1.4, "0.16": 0.28}, "superconducting_temperature_anisotropic_K": 0.78, "superconducting_temperature_by_mcmillans_formula_K": 0.76, "superconducting_temperature_by_allen_and_dynes_formula_K": 0.77, "superconducting_gap_meV": 0.1, "london_penetration_depth_nm": 45, "coherence_length_nm": 510, "sommerfeld_coefficient_with_phonon_enhancement_mJ_per_K2_per_mol_of_formula_units": 34, "states_of_both_spins_at_fermi_level_per_eV_per_atom": 1.1, "plasma_energy_eV": 5.3, "root_mean_square_fermi_speed_1e6_m_per_s": 0.37, "coupling_weighted_logarithmic_mean_phonon_energy_meV": 18, "coupling_weighted_root_mean_square_phonon_energy_meV": 19, "lambda_times_mean_square_phonon_energy_meV2": 160, "phonon_energy_below_which_half_of_lambda_lies_meV": 18, "highest_phonon_energy_meV": 26}, "ground_state": {"method": "r²SCAN", "program": "dft", "energy_above_hull_meV_per_atom": 33, "magnetic_order": "none"}, "notes_on_the_results": {"notes": ["The values aren't for the structure given, but for the one to which it relaxes again in PBEsol without spin–orbit coupling, where its volume is 1.1% smaller.", "The anisotropic transition temperature is from equations that let the gap vary over the Fermi surface, and follow the density of states away from the Fermi level. At a quarter of that temperature, the middle 90% of the states at the Fermi level have gaps of 0.095 to 0.136 meV, a spread of 36% of their mean. With a transition under 1 K, that spread is unsure, and isn't among the values.", "With an eighth of the points on the mesh for the Fermi surface, λ comes out within 1%, and the transition within 0.1 K. The full mesh's density of states is within 3% of the converged one. The phonons' own mesh wasn't refined. The phonons were calculated directly at none of the wavevectors that would double the primitive cell, so an instability there could be missed."]}, "run_times": {"this_property": ["PBEsol single point, 2 runs (9 atoms): 6 s (81 k-points) and 9 s (648 k-points) on 4 vCPUs (AMD EPYC).", "PBEsol relaxation (9 atoms, 320 k-points, 6 steps): 14 s on 4 vCPUs (AMD EPYC).", "PBEsol+SOC DFPT electron–phonon coupling with its ground state, Boltzmann resistivity and Eliashberg equations (9 atoms, 9×9×9 k-mesh, 3×3×3 q-mesh, 22×22×22 fine k- and q-mesh): 10 h on 60 vCPUs (Intel Xeon).", "Together these used 622 vCPU-hours."]}}